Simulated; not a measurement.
{"formula": "SrMg2Cu2", "space_group": "C2/m", "property": "optical response and colour of a metal", "method": {"name": "r²SCAN", "program": "dft", "known_error": "In our tests on 21 metals, its reflectance near 633 nm missed the measured one by 4 percentage points in the median, but by 19 to 28 in copper, TiN and AuAl₂, and in an earlier test by 38 in VN."}, "notes": ["The spectrum is that of independent particles, without local fields or spin–orbit coupling. The free electrons' damping isn't calculated, but taken as 0.1 eV. The transitions between bands are smeared by 0.1 eV, and their lifetimes, which would smooth peaks and dips, are left out.", "A reflectance is a flat surface's at normal incidence, and the colour is that of its mirror reflection in daylight. They and ε are means over polarisations. The film is free-standing and has that mean ε, and the sunlight is AM1.5G. The sphere is far smaller than the wavelength, and a value for a range is a mean over photon energy.", "r²SCAN puts the filled d bands of Cu too high, so any transitions from them begin too low, in a true metal by some tenths of an eV.", "The lowest plasmon is taken as the first energy at which ε₁ rises through zero with an ε₂ under 2, or under 5 if that zero is sharp. The strongest peak of energy loss can lie far higher. Over 8 eV ε₁ often grazes zero, so the plasmon can be many eV wide, and another zero could have counted. Its energy hasn't been tested against measurement."], "structure": {"cell": {"a": 10.873, "b": 4.187, "c": 5.209, "beta": 104.12}, "sites": [["Sr", "2a", 0, 0, 0], ["Mg", "4i", 0.3404, 0, 0.4206], ["Cu", "4i", 0.2672, 0, 0.8883]], "relaxed_in": "r²SCAN", "starting_structure": "a calculated one from the Alexandria database"}, "values": {"unscreened_plasma_energy_of_free_electrons_eV": 5.29, "least_unscreened_plasma_energy_over_polarisations_eV": 4.27, "polarisation_of_plasmon_and_onset": "in the direction in which the crystal conducts best", "lowest_plasmon_eV": 9.29, "interband_onset_eV": null, "reflectance_percent": {"450 nm": 59, "550 nm": 72, "633 nm": 77, "650 nm": 78}, "permittivity_at_633_nm": {"ε1": -13, "ε2": 7.1}, "interband_ε2": {"0.5 eV": 86, "0.75 eV": 52, "1 eV": 35, "1.25 eV": 22, "1.5 eV": 13, "2 eV": 6.5, "3 eV": 5.2, "5 eV": 2.4}, "plasmonic_quality_−ε1/ε2_at_633_nm": 1.8, "colour_CIELAB": {"L*": 88, "a*": -1, "b*": 11, "C*": 11}, "sunlight_absorbed_by_an_opaque_piece_percent": 24, "daylight_through_a_10_nm_film_percent": 46, "width_of_hyperbolic_range_eV": 0.0, "absorption_of_a_small_sphere_in_water_um2_per_um3": {"400 to 700 nm": 33, "700 to 1350 nm": 3.4}, "mean_interband_ε2_from_800_to_2500_nm": 38}, "ground_state": {"method": "r²SCAN", "program": "dft", "energy_above_hull_meV_per_atom": 48, "magnetic_order": "none"}, "notes_on_the_results": {"notes": ["The free electrons' plasma energy is 5.29 eV (5.9 perpendicular to the ab plane, 5.6 along b and 4.3 along a). The plasmon is given for light polarised in the direction in which the crystal conducts best. With the transitions between bands, the lowest plasmon lies at 9.29 eV, where that polarisation's ε₁ rises through zero and ε₂, with the free electrons' part, is 0.64.", "For light polarised in the direction in which the crystal conducts best, the ε₂ of the transitions between bands is already over 1 at 0.3 eV, the lowest energy that is looked at, so no onset is given. A clear window, in which it stays under 1 just above the plasmon, is looked for only where the plasmon lies under 5 eV.", "At 633 nm, by axis, ε is −18 + 7.7i along b, −14 + 5.6i at 4° from c and −7.2 + 8.0i nearly perpendicular to the bc plane. Depending on the polarisation, the reflectance runs from 64 to 84%, a contrast of 20 points.", "Between 0.5 and 5 eV, a small sphere of it in water absorbs with its most prominent peak at 4.92 eV, where its cross-section for each volume is 184 μm² per μm³ and ε is −2.5 + 1.6i for the polarisation that absorbs most. The sphere's plasmon needs ε₁ near −3.5 and a small ε₂."]}, "run_times": {"this_property": ["r²SCAN single point with independent-particle optics (5 atoms, 588 k-points, 294-point k-mesh for the optics, 74 bands, k·p interpolation between the k-points): 62 s on 4 vCPUs (AMD EPYC)."]}}